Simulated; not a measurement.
{"material": "amorphous Mg₀.₇Hf₀.₃O₁.₃ on monolayer MoS₂", "family": "amorphous insulators on monolayer channels", "design": {"channel": "MoS2", "host": "Mg", "guest": "Hf", "share": 0.3, "nitrogen": 0}, "what": "one cell of amorphous Mg₀.₇Hf₀.₃O₁.₃", "formula": "Hf15Mg35O65", "method": "Quenched from the melt with the learned potential PET-MAD, which also gave the vibrations, and relaxed with its cell in r²SCAN (our DFT code). The gap with vibrations is from one snapshot, so its difference from the gap at rest is noisy. A gap is at Γ. It passes over one filled level for every 20 anions, and up to as many empty ones that are spread over fewer than ten atoms. The optical permittivity is from r²SCAN in VASP.", "check_against_measurements": {"summary": "This method failed its check, against 20 barriers for holes by photoemission on MoS₂ and WS₂ of one or more layers. A change of insulator was 1.31 eV off (root mean square), where 0.5 was allowed and predicting no change gives 1.28. The values were 1.0 eV off, and the worst, one each of TiO₂ and ZnO, 2.5 eV. Three changes of channel on silica were 0.95 eV off, against 0.57. Six conduction edges by internal photoemission were from 0.4 eV too low to 1.4 eV too high. These figures are from before hydrogen was tethered to the anions in the melt. The channel's gap, which the barrier for electrons subtracts, is unchecked, as are the density, the permittivity and the bonds.", "properties": {}}, "caveats": ["By our own rule, a cell is partly crystallised if its cations' strongest Bragg peak is over half a perfect crystal's. Glassy ones have 0.15 to 0.4 of it, and some lie between.", "The hybrid's gaps of these glasses can miss those of real films by about 2 eV either way. Silica's is 9.9 eV against a measured 8.9 (Afanas'ev and Stesmans, 2000)."], "quench_ps": 14.7, "partly_crystallised": false, "density_g_cm3": 5.47, "optical_permittivity_zz": 3.288, "gap_ev": {"r2scan": 4.086, "hse06": 5.06, "dielectric_dependent_pbe0": 6.299, "dielectric_dependent_pbe0_with_vibrations": 6.05}, "cations": {"Hf": {"anions_around": 5.933, "median_bond_angstrom": 2.081}, "Mg": {"anions_around": 4.743, "median_bond_angstrom": 2.029}}, "largest_force_left_ev_angstrom": 0.035, "structure_from_learned_potential": {"lattice_angstrom": [[11.169, 0.0, 0.0], [0.0, 11.169, 0.0], [0.0, 0.0, 11.169]], "sites_fractional": [["O", 0.3746, 0.8981, 0.4777], ["O", 0.7636, 0.7235, 0.7049], ["Mg", 0.2549, 0.2997, 0.2209], ["O", 0.1795, 0.3712, 0.5671], ["Mg", 0.1919, 0.1236, 0.7183], ["Mg", 0.8231, 0.8165, 0.8542], ["Hf", 0.0499, 0.922, 0.862], ["Mg", 0.7397, 0.7891, 0.5359], ["O", 0.1065, 0.34, 0.3211], ["Mg", 0.1247, 0.2324, 0.4653], ["O", 0.283, 0.6766, 0.0687], ["Mg", 0.9238, 0.6493, 0.6879], ["Mg", 0.3267, 0.4234, 0.4829], ["O", 0.8898, 0.2232, 0.0733], ["Hf", 0.617, 0.4863, 0.9065], ["Mg", 0.2348, 0.0435, 0.0598], ["Hf", 0.5215, 0.0117, 0.9097], ["O", 0.0556, 0.7014, 0.5636], ["O", 0.0599, 0.1071, 0.8446], ["Hf", 0.5816, 0.7666, 0.7525], ["O", 0.3951, 0.7337, 0.3295], ["Hf", 0.987, 0.2425, 0.2293], ["O", 0.2081, 0.4678, 0.1445], ["Mg", 0.6906, 0.2548, 0.7571], ["O", 0.9062, 0.956, 0.7205], ["O", 0.99, 0.4892, 0.6917], ["Mg", 0.6133, 0.7779, 0.0249], ["Mg", 0.6275, 0.0463, 0.6111], ["O", 0.2502, 0.5697, 0.4307], ["O", 0.6507, 0.6719, 0.4394], ["O", 0.493, 0.5775, 0.1738], ["O", 0.5955, 0.8737, 0.5993], ["O", 0.478, 0.0247, 0.2745], ["Hf", 0.8443, 0.839, 0.1403], ["O", 0.274, 0.2655, 0.7892], ["O", 0.6962, 0.4897, 0.2267], ["O", 0.6765, 0.4275, 0.7496], ["O", 0.185, 0.8899, 0.9712], ["O", 0.0012, 0.8666, 0.2297], ["Mg", 0.1394, 0.0016, 0.3087], ["Mg", 0.1438, 0.7909, 0.1308], ["Mg", 0.392, 0.525, 0.7373], ["Mg", 0.8784, 0.5893, 0.0762], ["Mg", 0.6362, 0.6587, 0.2671], ["O", 0.968, 0.55, 0.4061], ["O", 0.002, 0.7533, 0.8089], ["O", 0.8841, 0.8569, 0.4661], ["O", 0.3006, 0.735, 0.615], ["Mg", 0.9017, 0.4212, 0.8276], ["O", 0.8067, 0.0063, 0.1994], ["Mg", 0.074, 0.5043, 0.2607], ["Mg", 0.8738, 0.0052, 0.3644], ["Mg", 0.6463, 0.9832, 0.2624], ["O", 0.5272, 0.1693, 0.5169], ["O", 0.6594, 0.8892, 0.8717], ["O", 0.6594, 0.8188, 0.1949], ["O", 0.442, 0.4038, 0.6106], ["O", 0.257, 0.1508, 0.3654], ["Mg", 0.0257, 0.8939, 0.5865], ["Hf", 0.2488, 0.7537, 0.4483], ["O", 0.3989, 0.2912, 0.1163], ["Mg", 0.7875, 0.3652, 0.0863], ["O", 0.8585, 0.6823, 0.2471], ["Mg", 0.0335, 0.2348, 0.964], ["O", 0.0094, 0.1107, 0.3467], ["O", 0.4677, 0.877, 0.0414], ["O", 0.7603, 0.17, 0.6141], ["O", 0.7105, 0.0456, 0.4174], ["Mg", 0.4183, 0.2359, 0.6733], ["O", 0.1203, 0.8803, 0.4348], ["O", 0.804, 0.4837, 0.958], ["O", 0.8398, 0.2828, 0.3433], ["Mg", 0.8, 0.0794, 0.0393], ["Hf", 0.3949, 0.0705, 0.4379], ["O", 0.5642, 0.6594, 0.9023], ["O", 0.7003, 0.4052, 0.4776], ["Hf", 0.917, 0.131, 0.7037], ["O", 0.4498, 0.4308, 0.877], ["O", 0.2452, 0.9307, 0.195], ["O", 0.0715, 0.4017, 0.9146], ["Mg", 0.373, 0.2817, 0.9366], ["Mg", 0.3428, 0.7986, 0.9518], ["Hf", 0.5282, 0.397, 0.1947], ["Mg", 0.4997, 0.7483, 0.4973], ["Hf", 0.6827, 0.2249, 0.4311], ["Hf", 0.8179, 0.4637, 0.3508], ["Hf", 0.9872, 0.7397, 0.3687], ["O", 0.8573, 0.2484, 0.8262], ["O", 0.1315, 0.1871, 0.1153], ["O", 0.0408, 0.6492, 0.0499], ["Mg", 0.084, 0.5157, 0.535], ["Hf", 0.3248, 0.5858, 0.2408], ["O", 0.4284, 0.8698, 0.8024], ["O", 0.1444, 0.6828, 0.2809], ["Mg", 0.1603, 0.713, 0.7181], ["O", 0.902, 0.9364, 0.9804], ["O", 0.6179, 0.3607, 0.0389], ["O", 0.3308, 0.0872, 0.6157], ["O", 0.5943, 0.2471, 0.2756], ["O", 0.3817, 0.4187, 0.3118], ["Hf", 0.165, 0.5478, 0.9862], ["Mg", 0.6005, 0.4893, 0.5948], ["O", 0.514, 0.6341, 0.653], ["O", 0.9249, 0.4357, 0.1887], ["O", 0.1589, 0.9161, 0.7124], ["Mg", 0.1543, 0.3978, 0.7463], ["O", 0.3813, 0.1025, 0.9808], ["O", 0.6259, 0.0825, 0.0373], ["Mg", 0.4943, 0.1443, 0.1386], ["Mg", 0.3305, 0.9105, 0.6579], ["Mg", 0.4085, 0.8746, 0.2091], ["O", 0.7879, 0.7287, 0.01], ["O", 0.2306, 0.5741, 0.811], ["O", 0.5579, 0.134, 0.7693], ["O", 0.0556, 0.1434, 0.5999]]}, "structure_after_r2scan": {"lattice_angstrom": [[11.354, -0.122, 0.281], [-0.122, 11.033, 0.148], [0.281, 0.148, 11.08]], "sites_fractional": [["O", 0.3738, 0.905, 0.4764], ["O", 0.7649, 0.7203, 0.7044], ["Mg", 0.2528, 0.2987, 0.2251], ["O", 0.1723, 0.356, 0.5718], ["Mg", 0.1881, 0.1364, 0.7091], ["Mg", 0.825, 0.8176, 0.8544], ["Hf", 0.0528, 0.9181, 0.8634], ["Mg", 0.7347, 0.7795, 0.5324], ["O", 0.098, 0.3423, 0.3203], ["Mg", 0.1173, 0.2266, 0.4601], ["O", 0.2822, 0.677, 0.0651], ["Mg", 0.9255, 0.6481, 0.6913], ["Mg", 0.3214, 0.4207, 0.4875], ["O", 0.8969, 0.2272, 0.0692], ["Hf", 0.6199, 0.4818, 0.8999], ["Mg", 0.242, 0.0445, 0.0576], ["Hf", 0.5323, 0.0126, 0.9123], ["O", 0.0613, 0.7007, 0.5612], ["O", 0.0565, 0.1082, 0.8375], ["Hf", 0.5873, 0.7677, 0.7588], ["O", 0.3903, 0.7354, 0.3277], ["Hf", 0.9838, 0.2454, 0.2273], ["O", 0.2094, 0.4655, 0.1447], ["Mg", 0.6949, 0.2548, 0.7435], ["O", 0.9068, 0.9487, 0.728], ["O", 0.9967, 0.4883, 0.6969], ["Mg", 0.6145, 0.7715, 0.0343], ["Mg", 0.6278, 0.0441, 0.6005], ["O", 0.2448, 0.5676, 0.4365], ["O", 0.634, 0.6585, 0.4505], ["O", 0.4908, 0.5848, 0.1723], ["O", 0.5971, 0.8698, 0.5972], ["O", 0.4785, 0.0313, 0.2721], ["Hf", 0.8444, 0.8362, 0.1476], ["O", 0.2727, 0.2674, 0.7968], ["O", 0.6906, 0.4942, 0.2228], ["O", 0.6687, 0.4259, 0.7389], ["O", 0.1875, 0.8953, 0.9685], ["O", 0.0028, 0.8622, 0.226], ["Mg", 0.1377, 0.008, 0.3011], ["Mg", 0.1461, 0.7915, 0.1315], ["Mg", 0.3931, 0.5204, 0.7423], ["Mg", 0.881, 0.5871, 0.063], ["Mg", 0.6219, 0.6584, 0.2757], ["O", 0.966, 0.5474, 0.4105], ["O", 0.0011, 0.7473, 0.8151], ["O", 0.8834, 0.8564, 0.4693], ["O", 0.3067, 0.7335, 0.6125], ["Mg", 0.912, 0.41, 0.8359], ["O", 0.8116, 0.0066, 0.1997], ["Mg", 0.069, 0.5091, 0.2547], ["Mg", 0.8651, 0.0074, 0.3686], ["Mg", 0.6454, 0.9906, 0.2545], ["O", 0.5258, 0.1717, 0.5163], ["O", 0.6655, 0.8912, 0.8725], ["O", 0.6586, 0.8197, 0.2021], ["O", 0.4372, 0.4073, 0.6079], ["O", 0.2551, 0.1545, 0.3632], ["Mg", 0.032, 0.9121, 0.5833], ["Hf", 0.2462, 0.7561, 0.4495], ["O", 0.3975, 0.2938, 0.1191], ["Mg", 0.783, 0.3618, 0.0881], ["O", 0.8521, 0.679, 0.2665], ["Mg", 0.0494, 0.2278, 0.9664], ["O", 0.0041, 0.1109, 0.3456], ["O", 0.4724, 0.8734, 0.0437], ["O", 0.7678, 0.1628, 0.6061], ["O", 0.7026, 0.0476, 0.4133], ["Mg", 0.4241, 0.2348, 0.6745], ["O", 0.122, 0.8835, 0.4295], ["O", 0.8038, 0.4814, 0.9511], ["O", 0.8334, 0.2871, 0.3296], ["Mg", 0.8077, 0.0812, 0.0337], ["Hf", 0.3929, 0.079, 0.4355], ["O", 0.577, 0.6561, 0.9094], ["O", 0.7027, 0.4067, 0.4755], ["Hf", 0.9135, 0.1235, 0.7024], ["O", 0.4511, 0.4324, 0.8828], ["O", 0.2483, 0.9307, 0.1935], ["O", 0.0722, 0.3998, 0.9203], ["Mg", 0.3709, 0.2827, 0.9408], ["Mg", 0.3458, 0.8062, 0.9544], ["Hf", 0.524, 0.4025, 0.1931], ["Mg", 0.4874, 0.7463, 0.5167], ["Hf", 0.6802, 0.2305, 0.4233], ["Hf", 0.8151, 0.4785, 0.3416], ["Hf", 0.9896, 0.7407, 0.3742], ["O", 0.849, 0.2415, 0.8216], ["O", 0.1351, 0.1819, 0.1161], ["O", 0.0445, 0.6467, 0.0562], ["Mg", 0.0826, 0.5075, 0.5325], ["Hf", 0.3211, 0.5869, 0.2413], ["O", 0.4346, 0.8736, 0.8036], ["O", 0.1462, 0.6817, 0.2832], ["Mg", 0.1592, 0.7102, 0.7157], ["O", 0.9054, 0.935, 0.9827], ["O", 0.6171, 0.3561, 0.0386], ["O", 0.3286, 0.0927, 0.6162], ["O", 0.591, 0.2534, 0.2739], ["O", 0.3762, 0.4197, 0.3135], ["Hf", 0.1676, 0.5475, 0.9881], ["Mg", 0.5978, 0.4995, 0.585], ["O", 0.5128, 0.6354, 0.6688], ["O", 0.923, 0.4442, 0.1823], ["O", 0.16, 0.9088, 0.7094], ["Mg", 0.1571, 0.4016, 0.7507], ["O", 0.3929, 0.1044, 0.9834], ["O", 0.6337, 0.081, 0.0405], ["Mg", 0.4996, 0.1529, 0.1337], ["Mg", 0.3324, 0.9134, 0.6619], ["Mg", 0.4086, 0.8812, 0.2119], ["O", 0.7895, 0.7279, 0.0174], ["O", 0.2312, 0.5697, 0.8087], ["O", 0.5608, 0.1336, 0.7643], ["O", 0.0529, 0.1177, 0.5909]]}, "run_times": ["r²SCAN and HSE06 on the channel in our DFT code, 2 runs (3 to 12 atoms): 8 to 30 s each on 16 vCPUs (AMD EPYC, Intel Xeon).", "melt, quench and vibrations of the glass with PET-MAD, 6 runs (115 atoms): 2,476 to 5,601 s each on 4 vCPUs (AMD EPYC).", "r²SCAN relaxation of the glass in our DFT code, 6 runs (115 atoms): 113 to 581 s each on 16 vCPUs (AMD EPYC, Intel Xeon).", "levels of the glass in our DFT code, once with HSE06 and twice with dielectric-dependent PBE0, 6 runs (115 atoms): 352 to 670 s each on 16 vCPUs (AMD EPYC, Intel Xeon).", "melt and quench of the film with PET-MAD, 16 runs (141 atoms): 2,370 to 2,700 s each on 4 vCPUs (AMD EPYC).", "relaxation of the sheet on the film with PET-MAD and D3, 16 runs (177 atoms): 572 to 743 s each on 4 vCPUs (AMD EPYC).", "r²SCAN+rVV10 relaxation of the stack in our DFT code, 16 runs (177 atoms): 87 to 175 s each on 16 vCPUs (AMD EPYC, Intel Xeon)."]}